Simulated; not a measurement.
{"formula": "Cs3Bi2I6Cl3", "space_group": "P-3m1", "property": "the gap and the moments in a hybrid functional", "method": {"name": "a hybrid functional, starting from the crystal as relaxed in r²SCAN+rVV10", "program": "dft", "settings": {"hybrid": "r2SCANh"}, "run_in": "r²SCANh", "as_run": ["The DFT code calculated the crystal as relaxed in r²SCAN+rVV10, with no atom moved, in r²SCANh, which has 10% exact exchange at every range, with the rest of exchange and correlation from r²SCAN."], "in_general": "Bands and any moments are made self-consistent in the hybrid from the ground state's magnetic order, with atoms held and without spin–orbit coupling. The less a crystal screens, the more exact exchange it needs. In our tests against 125 nonmagnetic solids' measured gaps, HSE06 was mostly nearer where PBE0 gave under 5 eV, which averaged 0.5 too wide. PBE0 was nearer above. Beyond 6.5 eV both fell short. The DFT code gives the levels and the moments, and our own scripts find the band edges among them.", "caveats": ["Spin–orbit coupling, which is left out, may narrow this gap. In our tests on 266 insulators with bismuth, pooled over methods from PBE and r²SCAN to hybrids and G₀W₀, it took 0.45 eV off the gap in the median, and up to 1.7."]}, "notes": ["The DFT code calculated the crystal as relaxed in r²SCAN+rVV10, with no atom moved, in r²SCANh, which has 10% exact exchange at every range, with the rest of exchange and correlation from r²SCAN."], "structure": {"cell": {"a": 8.231, "c": 9.941}, "sites": [["Cs", "1a", 0, 0, 0], ["Cs", "2d", "1/3", "2/3", 0.3148], ["Bi", "2d", "1/3", "2/3", 0.8353], ["I", "6i", 0.163, 0.837, 0.67], ["Cl", "3e", 0.5, 0, 0]], "relaxed_in": "r²SCAN+rVV10", "starting_structure": "a calculated one, made by putting other elements into a structure from the Materials Project or the Crystallography Open Database and relaxing it with the learned potential PET-OMat"}, "values": {"band_gap_by_r²SCANh_in_eV": 2.76}, "notes_on_the_results": {"notes": ["Band gap (r²SCANh): 2.76 eV, indirect, from a point near k = (0.12, 0.08, 0) to Γ. At their nearest, the two edges' k-points lie 0.15 Å⁻¹ apart. The least direct gap is 2.79 eV, at Γ. Spin–orbit coupling, which is left out, may narrow this gap. In our tests on 266 insulators with bismuth, pooled over methods from PBE and r²SCAN to hybrids and G₀W₀, it took 0.45 eV off the gap in the median, and up to 1.7. r²SCAN+rVV10's own gap is 2.26 eV, and its least direct gap is 2.29 eV. Here k is in the reciprocal axes of the conventional cell."]}, "run_times": {"this_calculation": ["r²SCANh single point with band energies (14 atoms, 18 k-points, bands at 4 k-points): 42 s on 16 vCPUs (Intel Xeon)."]}}